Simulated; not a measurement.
{"formula": "AgIrBr4", "space_group": "C2/m", "property": "band gap", "method": {"name": "HSE06, without phonons or spin–orbit coupling, but for the values that name the coupling", "program": "dft", "known_error": "In our tests on nine compounds of Pd, Pt or Ir without moments, none an oxide, fluoride or chloride, HSE06 missed the measured gap by 0.3 eV on average, either way."}, "notes": ["In our tests on eight semiconductors of Ru or Ir, HSE06's gaps were 0.3 eV wider than measured on average, and r²SCAN's were the nearer in six.", "HSE06's band edges were sought on its k-mesh, at points where the ground state's bands lie at or near their edges, and where its own levels pointed to a narrower gap. So a place that symmetry doesn't fix is usually taken from those bands, and is only rough.", "The change that spin–orbit coupling makes to the gap is from HSE06 made self-consistent with it.", "Coordinates of k are in the reciprocal axes of the conventional cell."], "structure": {"cell": {"a": 11.692, "b": 3.748, "c": 7.129, "beta": 102.53}, "sites": [["Ag", "2a", 0, 0, 0], ["Ir", "2d", 0, 0.5, 0.5], ["Br", "4i", 0.1189, 0, 0.4091], ["Br", "4i", 0.3726, 0, 0.1688]], "relaxed_in": "r²SCAN+rVV10", "starting_structure": "a calculated one from the Alexandria database"}, "values": {"band_gap_eV": 1.87, "gap_type": "indirect", "valence_top_at": "zone-boundary point k = (1, 0, 0)", "conduction_bottom_at": "near k = (1, 0.27, 0)", "least_direct_gap_eV": 2.51, "least_direct_gap_at": "near k = (1, 0.32, −0.5)", "band_gap_with_spin_orbit_eV": 1.93, "least_direct_gap_with_spin_orbit_eV": 2.55}, "ground_state": {"method": "r²SCAN+rVV10", "program": "dft", "energy_above_hull_meV_per_atom": 37, "band_gap_eV": 0.9, "band_gap_with_spin_orbit_eV": 0.95, "magnetic_order": "none"}, "run_times": {"this_property": ["HSE06 single point with band energies, 2 runs (6 atoms): 6 s (30 k-points, bands at 3 k-points) and 18 s (108 k-points, bands at 10 k-points) on 16 vCPUs (Intel Xeon).", "HSE06+SOC single point with band energies (6 atoms, 30 k-points, bands at 3 k-points): 22 s on 16 vCPUs (AMD EPYC).", "Together these used 12 vCPU-minutes."]}}